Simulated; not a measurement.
{"formula": "V3Co4B7", "space_group": "Cmcm", "property": "plasma frequency and Fermi velocity", "method": {"name": "r²SCAN", "program": "The DFT code and BoltzTraP2 26.3.1", "known_error": "In our tests on 28 metals, its plasma frequencies missed the measured ones by 13% in the median and were mostly too high, most of all in the magnets Fe and FeSn, at 1.7 and 2.6 times the measured."}, "notes": ["BoltzTraP2 interpolated the bands from 1150 irreducible k-points. The sums over the Fermi surface are at 300 K, without spin–orbit coupling. The plasma frequency is Drude's, unscreened. All electrons are taken to have one mean free path λ, which isn't calculated. Correlations that make electrons heavier are left out.", "These are the figures of the magnetic order that is given, and can change much with that order.", "The remaining notes are on the crystal's structure and ground state.", "r²SCAN puts the magnetic metals Cr, Fe and Co too low in energy beside many of their compounds, so one that has been made can seem unstable, most of all where that element is among its competing phases.", "r²SCAN can give a metal moments that are too large, or that the real one lacks, and can choose the wrong order."], "caution": "The crystal's structure or ground state is in some doubt; see the notes after the results.", "values": {"plasma_frequency_eV": 1.93, "rms_fermi_velocity_1e5_m_per_s": 1.44, "resistivity_times_mean_free_path_1e-16_ohm_m2": 21.5, "lowest_plasma_frequency_eV": 1.35, "highest_plasma_frequency_eV": 2.31, "resistivity_times_mean_free_path_along_best_axis_1e-16_ohm_m2": 16.1, "resistivity_times_mean_free_path_along_worst_axis_1e-16_ohm_m2": 38.8, "spin_polarisation_of_current_percent": 26}, "structure": {"cell": {"a": 2.965, "b": 17.93, "c": 8.832}, "sites": [["V", "4c", 0, 0.1958, 0.25], ["V", "8f", 0, 0.0772, 0.5514], ["Co", "4c", 0, 0.0407, 0.25], ["Co", "4c", 0, 0.3449, 0.25], ["Co", "8f", 0, 0.304, 0.5083], ["B", "4c", 0, 0.4537, 0.25], ["B", "8f", 0, 0.2126, 0.6494], ["B", "8f", 0, 0.3906, 0.6477], ["B", "8f", 0, 0.4854, 0.5909]], "relaxed_in": "r²SCAN", "starting_structure": "a guess, made by putting other elements into another crystal's structure, and relaxing or resizing it with learned potentials"}, "ground_state": {"method": "r²SCAN", "program": "dft", "energy_above_hull_meV_per_atom": 80, "magnetic_order": "ferromagnetic", "kind_of_order_is_decided_in_this_method": false}, "notes_on_the_results": {"notes": ["The plasma frequency is 2.31 eV along a, 2.01 along c and 1.35 along b, with a root mean square of 1.93.", "The resistivity times λ is 16.1 × 10⁻¹⁶ Ω m² along a, 19.4 along c and 38.8 along b, with a harmonic mean of 21.5.", "The mean plasma frequency is 1.54 eV for the majority spin and 1.17 eV for the minority spin, which add in squares. In these sums the two spins have 0.25 and 0.32 states per eV and atom, with root-mean-square velocities of 1.73 and 1.17 × 10⁵ m/s. With one relaxation time, the current's spin polarisation is 26%, in favour of the majority spin.", "The remaining notes are on the crystal's structure and ground state.", "The magnetic order is undecided, since the lowest states are too close to rank with confidence."]}, "run_times": {"this_property": ["r²SCAN single point with band energies, 11 runs (28 atoms, 540 k-points, spin-polarised): from 91 s (bands at 71 k-points) to 3.7 min (bands at 320 k-points) on 16 vCPUs (Intel Xeon), summing to 29 min.", "BoltzTraP2, band interpolation and Boltzmann transport, 4 runs (28 atoms): from 5 s (26 bands, 195 irreducible k-points) to 10 s (26 bands, 1,150 irreducible k-points) on 4 vCPUs, summing to 30 s.", "Together these used 7.9 vCPU-hours."]}}